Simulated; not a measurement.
{"material": "amorphous Al₀.₉Zn₀.₁O₁.₄₅ on monolayer WS₂", "family": "amorphous insulators on monolayer channels", "design": {"channel": "WS2", "host": "Al", "guest": "Zn", "share": 0.1, "nitrogen": 0}, "what": "one periodic stack of amorphous Al₀.₉Zn₀.₁O₁.₄₅ and monolayer WS₂, with two interfaces", "formula": "Al50W12Zn6H8O85S24", "method": "A stack is periodic, with one perfect trigonal prismatic sheet of 12 formula units between the two faces of a film of the insulator. The film was melted and quenched alone by the learned potential PET-MAD, with every mass set to 25 u, and four hydrogens on each face, which extra anions balance (two H₂O in an oxide). Restraints kept it within 21 Å, the anions apart, and each hydrogen on an anion near its face. That potential, with D3's dispersion, laid the sheet on the film and set the stack's height. Then r²SCAN+rVV10 relaxed its atoms for up to about eight steps at Γ, and r²SCAN at one other k-point lined up the sheet and the film's middle by the potentials at their atoms. The insulator's edges are medians over 6 cells of the glass alone, which PET-MAD quenched and r²SCAN relaxed. They are from PBE0 with 1/ε∞ of exact exchange, in one snapshot of PET-MAD's zero-point and 300 K vibrations. The sheet is cut from the 2H crystal, as r²SCAN+rVV10 relaxes that. Its edges are the free sheet's in HSE06, each moved as spin–orbit coupling moves r²SCAN's. The code is our DFT code, but for the crystal, the spin–orbit shifts and the glass's ε∞, which are VASP's.", "check_against_measurements": {"summary": "This method failed its check, against 20 barriers for holes by photoemission on MoS₂ and WS₂ of one or more layers. A change of insulator was 1.31 eV off (root mean square), where 0.5 was allowed and predicting no change gives 1.28. The values were 1.0 eV off, and the worst, one each of TiO₂ and ZnO, 2.5 eV. Three changes of channel on silica were 0.95 eV off, against 0.57. Six conduction edges by internal photoemission were from 0.4 eV too low to 1.4 eV too high. These figures are from before hydrogen was tethered to the anions in the melt. The channel's gap, which the barrier for electrons subtracts, is unchecked, as are the density, the permittivity and the bonds.", "properties": {}}, "caveats": ["The barriers rest on the dipoles of the film's faces, which the potential and the assumed amount of hydrogen set, and the standard errors leave that out. The potential feels no long-range field, and nothing keeps a film unpolarised. So a stack's barriers are for the film's middle, between faces whose own can differ by 2 eV. An insulator that is grown on a sheet may meet it quite differently, and its screening of the sheet's gap isn't included.", "A stack has a gap if r²SCAN gives it over 0.3 eV at its one k-point. The others are averaged in, and the mean is unsound if they are the majority.", "By our own rule, a cell is partly crystallised if its cations' strongest Bragg peak is over half a perfect crystal's. Glassy ones have 0.15 to 0.4 of it, and some lie between.", "The hybrid's gaps of these glasses can miss those of real films by about 2 eV either way. Silica's is 9.9 eV against a measured 8.9 (Afanas'ev and Stesmans, 2000).", "The quick quench leaves defects in some films, such as molecules of water, or silicon with under four anions."], "against_photoemission": "This very pair wasn't compared. In the check's Al₂O₃ on monolayer WS₂, the barrier for holes is 0.32 eV above one group's measured value. This design may miss by another amount.", "this_stack": {"electron_barrier_ev": 1.458, "hole_barrier_ev": 3.272, "r2scan_gap_at_one_k_point_ev": 2.469}, "mean_of_all_stacks": {"electron_barrier_ev": 1.627, "hole_barrier_ev": 3.103, "percent_with_a_gap": 100.0}, "partly_crystallised": false, "strongest_bragg_peak_of_the_cations": 0.267, "closest_pair_across_without_hydrogen": {"atoms": "S–O", "angstrom": 3.07}, "hydrogens_on_no_anion": 0, "quench_ps": 15.0, "structure_from_learned_potential": {"lattice_angstrom": [[10.97, 0.0, 0.0], [-5.485, 9.5, 0.0], [0.0, 0.0, 26.565]], "sites_fractional": [["W", 0.1674, 0.6583, 0.0673], ["S", 0.8331, 0.3252, 0.008], ["S", 0.831, 0.3227, 0.1253], ["W", 0.3339, 0.9915, 0.0669], ["S", 0.9996, 0.6578, 0.0098], ["S", 0.9995, 0.6582, 0.1257], ["W", 0.1661, 0.1584, 0.0669], ["S", 0.8334, 0.8243, 0.0082], ["S", 0.8323, 0.8249, 0.1263], ["W", 0.3335, 0.4921, 0.0666], ["S", 0.9997, 0.1579, 0.0083], ["S", 0.9998, 0.1583, 0.1257], ["W", 0.4997, 0.8245, 0.067], ["S", 0.1657, 0.4914, 0.0082], ["S", 0.1667, 0.491, 0.1253], ["W", 0.5007, 0.3249, 0.0667], ["S", 0.1659, 0.9908, 0.0086], ["S", 0.1664, 0.9916, 0.1253], ["W", 0.6664, 0.6584, 0.0673], ["S", 0.3332, 0.3246, 0.008], ["S", 0.3346, 0.3263, 0.1249], ["W", 0.8323, 0.9906, 0.0671], ["S", 0.5, 0.6581, 0.008], ["S", 0.4985, 0.6574, 0.1258], ["W", 0.6657, 0.1569, 0.0665], ["S", 0.3325, 0.8244, 0.0082], ["S", 0.3333, 0.8251, 0.1259], ["W", 0.8316, 0.4901, 0.0674], ["S", 0.4992, 0.1579, 0.0077], ["S", 0.5006, 0.1587, 0.1254], ["W", 0.9982, 0.825, 0.0675], ["S", 0.6672, 0.492, 0.0082], ["S", 0.6661, 0.4912, 0.1261], ["W", 0.9989, 0.3242, 0.067], ["S", 0.6663, 0.9906, 0.0078], ["S", 0.6659, 0.9914, 0.1258], ["Al", 0.2968, 0.2956, 0.3738], ["Al", 0.2866, 0.2587, 0.7244], ["O", 0.7446, 0.4884, 0.5173], ["O", 0.207, 0.7322, 0.6361], ["O", 0.787, 0.7506, 0.5435], ["O", 0.5418, 0.7247, 0.4016], ["Al", 0.1202, 0.7271, 0.4781], ["O", 0.1802, 0.3631, 0.4964], ["O", 0.2842, 0.6024, 0.4537], ["O", 0.1388, 0.5787, 0.7261], ["Al", 0.4619, 0.5473, 0.6537], ["O", 0.6875, 0.0391, 0.7796], ["O", 0.3074, 0.6394, 0.5525], ["O", 0.9981, 0.5662, 0.5632], ["Al", 0.5374, 0.5663, 0.7651], ["O", 0.4949, 0.8011, 0.8479], ["Al", 0.559, 0.4146, 0.5349], ["Al", 0.6133, 0.7037, 0.5449], ["Al", 0.3287, 0.6792, 0.816], ["O", 0.0057, 0.7909, 0.7994], ["O", 0.2961, 0.3886, 0.6707], ["Zn", 0.5653, 0.8279, 0.6374], ["Al", 0.9025, 0.8581, 0.496], ["Al", 0.5594, 0.8702, 0.7855], ["Al", 0.2941, 0.7393, 0.7002], ["O", 0.2145, 0.0587, 0.7503], ["O", 0.3374, 0.0537, 0.5847], ["Al", 0.3601, 0.6261, 0.3921], ["O", 0.8329, 0.5918, 0.4129], ["Al", 0.353, 0.2113, 0.6109], ["O", 0.8435, 0.5313, 0.7184], ["O", 0.2988, 0.7065, 0.3531], ["O", 0.3186, 0.158, 0.224], ["O", 0.986, 0.3428, 0.2977], ["O", 0.408, 0.0688, 0.4317], ["O", 0.7503, 0.1991, 0.6186], ["Al", 0.7752, 0.8713, 0.729], ["O", 0.1069, 0.9835, 0.2873], ["Zn", 0.8317, 0.3871, 0.268], ["Al", 0.6802, 0.0952, 0.5598], ["O", 0.4588, 0.2637, 0.8537], ["O", 0.9374, 0.5392, 0.8036], ["O", 0.2089, 0.3536, 0.228], ["Al", 0.8307, 0.4791, 0.4595], ["Al", 0.228, 0.0096, 0.4262], ["Zn", 0.7208, 0.689, 0.3866], ["O", 0.215, 0.0514, 0.4895], ["O", 0.5354, 0.1832, 0.7524], ["O", 0.3497, 0.307, 0.311], ["O", 0.465, 0.8936, 0.5982], ["Al", 0.0372, 0.9306, 0.7595], ["O", 0.9357, 0.8223, 0.3511], ["O", 0.587, 0.7304, 0.2445], ["O", 0.9914, 0.7591, 0.5069], ["Al", 0.9842, 0.7082, 0.3805], ["Al", 0.3485, 0.3333, 0.2449], ["O", 0.249, 0.4238, 0.3907], ["O", 0.9618, 0.6946, 0.8955], ["Al", 0.3768, 0.055, 0.5111], ["O", 0.7071, 0.3118, 0.8171], ["Al", 0.5439, 0.401, 0.3201], ["O", 0.198, 0.6757, 0.8495], ["O", 0.5519, 0.664, 0.6056], ["O", 0.8674, 0.7747, 0.7209], ["O", 0.9823, 0.1754, 0.6641], ["Zn", 0.2482, 0.4847, 0.733], ["O", 0.6711, 0.5394, 0.795], ["Al", 0.774, 0.6117, 0.678], ["O", 0.9854, 0.4687, 0.2202], ["Al", 0.9718, 0.1863, 0.7324], ["Al", 0.0485, 0.6842, 0.8442], ["Al", 0.5536, 0.3346, 0.7995], ["Al", 0.8105, 0.08, 0.6359], ["Al", 0.2758, 0.0141, 0.2689], ["O", 0.3834, 0.8011, 0.7631], ["O", 0.7246, 0.9466, 0.6821], ["Al", 0.8488, 0.6297, 0.7756], ["Al", 0.5231, 0.2499, 0.4356], ["O", 0.021, 0.5377, 0.4586], ["Zn", 0.8997, 0.366, 0.581], ["Al", 0.1197, 0.4284, 0.4429], ["O", 0.4262, 0.0602, 0.3017], ["Al", 0.2067, 0.7102, 0.3024], ["O", 0.5554, 0.7981, 0.5058], ["O", 0.2802, 0.8449, 0.5093], ["O", 0.7084, 0.3048, 0.4355], ["Al", 0.1578, 0.5972, 0.591], ["O", 0.1293, 0.8214, 0.4197], ["O", 0.4359, 0.3681, 0.7601], ["O", 0.9324, 0.0152, 0.755], ["O", 0.5319, 0.4533, 0.2471], ["Al", 0.4267, 0.8353, 0.5332], ["O", 0.1732, 0.1069, 0.3855], ["Al", 0.3308, 0.5329, 0.5071], ["Al", 0.7684, 0.1913, 0.413], ["O", 0.9651, 0.0421, 0.5017], ["O", 0.8459, 0.6965, 0.2503], ["Al", 0.8741, 0.6378, 0.5566], ["Al", 0.3751, 0.0777, 0.7212], ["Zn", 0.1637, 0.1807, 0.5174], ["Al", 0.6051, 0.155, 0.3033], ["O", 0.1986, 0.2143, 0.5905], ["Al", 0.0025, 0.7861, 0.2828], ["O", 0.1469, 0.2821, 0.7487], ["O", 0.0308, 0.6601, 0.3234], ["O", 0.6333, 0.7656, 0.7674], ["O", 0.1898, 0.8275, 0.2591], ["O", 0.9154, 0.0667, 0.3293], ["O", 0.5993, 0.5748, 0.6965], ["Al", 0.1403, 0.3009, 0.6303], ["O", 0.6362, 0.5841, 0.3282], ["Al", 0.0266, 0.0074, 0.3407], ["O", 0.3989, 0.6618, 0.6811], ["O", 0.4967, 0.375, 0.5968], ["Al", 0.3284, 0.9142, 0.6215], ["O", 0.35, 0.1839, 0.6766], ["O", 0.8348, 0.2227, 0.5264], ["O", 0.8206, 0.6149, 0.6186], ["Al", 0.666, 0.6327, 0.2623], ["Al", 0.8906, 0.1411, 0.4832], ["Al", 0.6455, 0.8507, 0.4457], ["O", 0.3539, 0.9325, 0.6882], ["O", 0.2433, 0.6045, 0.2595], ["O", 0.7883, 0.8192, 0.4445], ["O", 0.4953, 0.5329, 0.5154], ["Al", 0.11, 0.4238, 0.2493], ["O", 0.3768, 0.5609, 0.79], ["O", 0.5315, 0.0355, 0.5212], ["Al", 0.8519, 0.1673, 0.3063], ["O", 0.8836, 0.2893, 0.7432], ["O", 0.9523, 0.269, 0.432], ["O", 0.4806, 0.2582, 0.5003], ["O", 0.6609, 0.3383, 0.306], ["O", 0.716, 0.1457, 0.3522], ["Al", 0.7, 0.1969, 0.7692], ["O", 0.7368, 0.9765, 0.5823], ["O", 0.4753, 0.3384, 0.3912], ["O", 0.0955, 0.4229, 0.6113], ["Al", 0.9618, 0.4803, 0.7432], ["O", 0.7302, 0.1603, 0.2596], ["O", 0.7293, 0.0368, 0.4475], ["H", 0.2577, 0.1241, 0.1947], ["H", 0.6381, 0.831, 0.2438], ["H", 0.3418, 0.63, 0.2575], ["H", 0.0066, 0.5464, 0.198], ["H", 0.4868, 0.857, 0.8742], ["H", 0.9768, 0.6669, 0.9282], ["H", 0.3753, 0.269, 0.8591], ["H", 0.7967, 0.3947, 0.8264]]}, "structure_after_r2scan": {"lattice_angstrom": [[10.97, 0.0, 0.0], [-5.485, 9.5, 0.0], [0.0, 0.0, 26.565]], "sites_fractional": [["W", 0.1675, 0.6426, 0.0637], ["S", 0.8326, 0.3088, 0.0043], ["S", 0.8311, 0.3067, 0.1224], ["W", 0.3333, 0.9758, 0.0635], ["S", 0.9995, 0.6419, 0.006], ["S", 0.9996, 0.6427, 0.1223], ["W", 0.1664, 0.1428, 0.0634], ["S", 0.8328, 0.8089, 0.0045], ["S", 0.832, 0.8092, 0.123], ["W", 0.3333, 0.4762, 0.063], ["S", 0.9996, 0.1424, 0.0045], ["S", 0.9996, 0.1426, 0.1227], ["W", 0.4996, 0.8087, 0.0635], ["S", 0.1659, 0.4758, 0.0042], ["S", 0.1672, 0.4758, 0.1222], ["W", 0.5003, 0.309, 0.0631], ["S", 0.1658, 0.9754, 0.0045], ["S", 0.1662, 0.9757, 0.1224], ["W", 0.6663, 0.6423, 0.0636], ["S", 0.3332, 0.3089, 0.0041], ["S", 0.3346, 0.3109, 0.1217], ["W", 0.8328, 0.9755, 0.0636], ["S", 0.5003, 0.6427, 0.0042], ["S", 0.499, 0.6418, 0.1226], ["W", 0.6657, 0.1415, 0.0632], ["S", 0.3332, 0.8091, 0.0044], ["S", 0.3337, 0.8094, 0.1228], ["W", 0.8318, 0.4743, 0.0638], ["S", 0.4993, 0.1419, 0.0041], ["S", 0.5002, 0.1425, 0.1225], ["W", 0.9987, 0.8097, 0.0639], ["S", 0.6669, 0.4761, 0.0043], ["S", 0.6659, 0.4753, 0.1228], ["W", 0.9993, 0.309, 0.0635], ["S", 0.6662, 0.975, 0.0043], ["S", 0.6659, 0.9753, 0.1226], ["Al", 0.2971, 0.298, 0.374], ["Al", 0.2872, 0.2655, 0.7261], ["O", 0.7452, 0.4908, 0.5176], ["O", 0.2067, 0.7362, 0.6374], ["O", 0.7825, 0.7499, 0.5432], ["O", 0.5413, 0.7253, 0.4027], ["Al", 0.1188, 0.7302, 0.4791], ["O", 0.1767, 0.3636, 0.4975], ["O", 0.2833, 0.6031, 0.4549], ["O", 0.1384, 0.5841, 0.7273], ["Al", 0.4609, 0.5607, 0.658], ["O", 0.6874, 0.0452, 0.7798], ["O", 0.3061, 0.6423, 0.5534], ["O", 0.997, 0.5696, 0.5643], ["Al", 0.5381, 0.5739, 0.7676], ["O", 0.4973, 0.8111, 0.8502], ["Al", 0.559, 0.4142, 0.5342], ["Al", 0.609, 0.7025, 0.5461], ["Al", 0.3299, 0.688, 0.82], ["O", 0.0074, 0.7972, 0.8006], ["O", 0.2981, 0.3991, 0.6727], ["Zn", 0.569, 0.8361, 0.6376], ["Al", 0.9007, 0.8598, 0.4968], ["Al", 0.5588, 0.8768, 0.7873], ["Al", 0.2936, 0.7459, 0.7025], ["O", 0.2137, 0.0644, 0.7514], ["O", 0.3345, 0.0551, 0.5855], ["Al", 0.3596, 0.627, 0.3934], ["O", 0.8318, 0.594, 0.4133], ["Al", 0.3553, 0.2149, 0.612], ["O", 0.8421, 0.5376, 0.7198], ["O", 0.2981, 0.7071, 0.3544], ["O", 0.3154, 0.1583, 0.2232], ["O", 0.9892, 0.3479, 0.2986], ["O", 0.4067, 0.0691, 0.4315], ["O", 0.7513, 0.2046, 0.619], ["Al", 0.7753, 0.8781, 0.7309], ["O", 0.1075, 0.9857, 0.2867], ["Zn", 0.8362, 0.3962, 0.2692], ["Al", 0.6806, 0.0995, 0.5604], ["O", 0.4588, 0.2704, 0.8553], ["O", 0.9382, 0.5453, 0.8046], ["O", 0.2084, 0.3529, 0.2273], ["Al", 0.8301, 0.4805, 0.4596], ["Al", 0.2269, 0.0115, 0.4264], ["Zn", 0.7188, 0.69, 0.3871], ["O", 0.2156, 0.0554, 0.4896], ["O", 0.5347, 0.1903, 0.7536], ["O", 0.3497, 0.3107, 0.3112], ["O", 0.4636, 0.8968, 0.5991], ["Al", 0.0366, 0.9363, 0.761], ["O", 0.9388, 0.8245, 0.3505], ["O", 0.5936, 0.7328, 0.2421], ["O", 0.9914, 0.7632, 0.5084], ["Al", 0.9836, 0.7089, 0.3809], ["Al", 0.3489, 0.3347, 0.2451], ["O", 0.2491, 0.4253, 0.3916], ["O", 0.9527, 0.6985, 0.8946], ["Al", 0.3767, 0.0577, 0.5113], ["O", 0.7062, 0.3174, 0.8183], ["Al", 0.5443, 0.4035, 0.3198], ["O", 0.196, 0.68, 0.8527], ["O", 0.5476, 0.6654, 0.607], ["O", 0.8683, 0.7822, 0.7229], ["O", 0.9842, 0.1824, 0.6655], ["Zn", 0.2462, 0.4898, 0.7378], ["O", 0.6711, 0.5453, 0.797], ["Al", 0.7744, 0.6199, 0.6795], ["O", 0.9842, 0.465, 0.2185], ["Al", 0.9712, 0.1922, 0.7338], ["Al", 0.0477, 0.69, 0.8456], ["Al", 0.5536, 0.3418, 0.8009], ["Al", 0.8124, 0.0868, 0.6371], ["Al", 0.2766, 0.0159, 0.2686], ["O", 0.3816, 0.8067, 0.7661], ["O", 0.7275, 0.9526, 0.683], ["Al", 0.8488, 0.6356, 0.7776], ["Al", 0.523, 0.25, 0.4347], ["O", 0.0204, 0.5409, 0.4592], ["Zn", 0.9011, 0.3692, 0.5809], ["Al", 0.1193, 0.4297, 0.4433], ["O", 0.429, 0.0677, 0.3008], ["Al", 0.2063, 0.7093, 0.3035], ["O", 0.5551, 0.8002, 0.5068], ["O", 0.2798, 0.8478, 0.5097], ["O", 0.7084, 0.3062, 0.4354], ["Al", 0.1571, 0.6017, 0.5922], ["O", 0.1275, 0.8232, 0.4205], ["O", 0.4357, 0.3762, 0.7619], ["O", 0.933, 0.0218, 0.7567], ["O", 0.5323, 0.4538, 0.2473], ["Al", 0.4265, 0.8386, 0.534], ["O", 0.1732, 0.1089, 0.3852], ["Al", 0.3275, 0.5331, 0.5085], ["Al", 0.7685, 0.1926, 0.4129], ["O", 0.9639, 0.044, 0.5031], ["O", 0.8482, 0.6941, 0.2509], ["Al", 0.8733, 0.6409, 0.5577], ["Al", 0.374, 0.0835, 0.7224], ["Zn", 0.1628, 0.1817, 0.5194], ["Al", 0.6083, 0.1601, 0.3024], ["O", 0.2024, 0.2223, 0.5922], ["Al", 0.0043, 0.7877, 0.2836], ["O", 0.1466, 0.2873, 0.7501], ["O", 0.03, 0.6587, 0.3241], ["O", 0.6334, 0.7727, 0.7694], ["O", 0.1914, 0.8286, 0.2609], ["O", 0.9158, 0.0687, 0.3281], ["O", 0.6002, 0.5837, 0.6988], ["Al", 0.1435, 0.3087, 0.6321], ["O", 0.6364, 0.587, 0.3281], ["Al", 0.0273, 0.0098, 0.34], ["O", 0.403, 0.6751, 0.684], ["O", 0.504, 0.3701, 0.5958], ["Al", 0.3277, 0.9174, 0.6228], ["O", 0.3503, 0.1913, 0.678], ["O", 0.8353, 0.2257, 0.5267], ["O", 0.8269, 0.6298, 0.6204], ["Al", 0.6684, 0.6333, 0.2619], ["Al", 0.8914, 0.1442, 0.4836], ["Al", 0.6454, 0.8525, 0.4465], ["O", 0.3527, 0.9375, 0.6897], ["O", 0.2417, 0.6045, 0.2597], ["O", 0.7894, 0.8225, 0.4444], ["O", 0.4913, 0.5317, 0.5168], ["Al", 0.1097, 0.4237, 0.2489], ["O", 0.3779, 0.5692, 0.7935], ["O", 0.5311, 0.0387, 0.522], ["Al", 0.854, 0.1719, 0.3061], ["O", 0.8832, 0.2958, 0.7443], ["O", 0.9522, 0.2712, 0.4321], ["O", 0.481, 0.2596, 0.499], ["O", 0.6638, 0.343, 0.3066], ["O", 0.7175, 0.1492, 0.352], ["Al", 0.6991, 0.2031, 0.7703], ["O", 0.7368, 0.9815, 0.5837], ["O", 0.4754, 0.3404, 0.3911], ["O", 0.0959, 0.4275, 0.612], ["Al", 0.9607, 0.4867, 0.7442], ["O", 0.7342, 0.1662, 0.2593], ["O", 0.7296, 0.039, 0.4479], ["H", 0.2447, 0.1255, 0.197], ["H", 0.6462, 0.8337, 0.241], ["H", 0.3403, 0.6314, 0.2563], ["H", 0.0088, 0.5483, 0.1989], ["H", 0.4998, 0.8666, 0.8786], ["H", 0.9545, 0.6625, 0.9273], ["H", 0.3739, 0.2733, 0.8603], ["H", 0.7948, 0.3984, 0.8289]]}, "definitions": "The barrier for holes is the channel's valence edge less the insulator's, and that for electrons is the insulator's conduction edge less the channel's. By our own rule, the glass's valence edge passes over one filled level for every 20 anions, which in oxides usually puts it 0.2 to 0.7 eV under the highest, and with nitrogen can put it further. Its conduction edge passes over up to as many empty levels that are spread over fewer than ten atoms.", "run_times": ["r²SCAN and HSE06 on the channel in our DFT code, 2 runs (3 to 12 atoms): 22 to 28 s each on 16 vCPUs (AMD EPYC, Intel Xeon).", "melt, quench and vibrations of the glass with PET-MAD, 6 runs (125 atoms): 2,875 to 2,987 s each on 4 vCPUs (AMD EPYC).", "r²SCAN relaxation of the glass in our DFT code, 6 runs (125 atoms): 141 to 419 s each on 16 vCPUs (AMD EPYC, Intel Xeon).", "levels of the glass in our DFT code, once with HSE06 and twice with dielectric-dependent PBE0, 6 runs (125 atoms): 167 to 326 s each on 16 vCPUs (AMD EPYC, Intel Xeon).", "melt and quench of the film with PET-MAD, 16 runs (149 atoms): 845 to 3,243 s each on 4 vCPUs (AMD EPYC, Intel Xeon).", "relaxation of the sheet on the film with PET-MAD and D3, 16 runs (185 atoms): 452 to 925 s each on 4 vCPUs (AMD EPYC).", "r²SCAN+rVV10 relaxation of the stack in our DFT code, 16 runs (185 atoms): 41 to 260 s each on 16 vCPUs (AMD EPYC, Intel Xeon)."]}